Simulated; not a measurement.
{"formula": "BaSr2SnO", "space_group": "P4/mmm", "property": "relaxed structure and formation energy", "method": {"name": "r²SCAN+rVV10", "program": "dft"}, "notes": ["A learned potential took the relaxation's first steps, and DFT finished it. No distortion of lower symmetry was looked for, except any that an order of spins or orbitals brings, so the crystal may be unstable against one.", "The values with spin–orbit coupling rest on a further run, with no atom moved. All the others leave it out.", "The hull is built from a list of measured and predicted phases of these elements, in the same method. Most of those were relaxed by a learned potential and then loosely by DFT, which in a few left the potential's cell as it was.", "The formation energy is relative to bcc Ba, fcc Sr (ferromagnetic in r²SCAN+rVV10, unlike the real metal; the moments lower that metal by about 8 meV per Sr atom), grey Sn and O₂ molecules.", "Our list of phases has no other structure of this formula, so none was compared."], "caution": "Some of these results are doubtful; see the notes after them.", "values": {"formation_energy_eV_per_atom": -1.692, "energy_above_hull_meV_per_atom": 28, "cohesive_energy_eV_per_atom": 4.18, "band_gap_eV": 0.0, "states_at_fermi_level_per_eV_per_atom": 0.014, "unenhanced_sommerfeld_coefficient_mJ_per_K2_per_mol_of_atoms": 0.03, "density_g_per_cm3": 5.17, "volume_Å3_per_atom": 28.75, "magnetic_order": "none", "formation_energy_with_spin_orbit_eV_per_atom": -1.693, "band_gap_with_spin_orbit_eV": 0.0, "states_at_fermi_level_with_spin_orbit_per_eV_per_atom": 0.014, "dimensions_of_bonding": 3, "is_polar": false, "nearest_neighbours_Å": {"Sr–O": 2.6, "Ba–O": 2.66, "Ba–Sn": 3.67}, "neighbours": {"Ba": "2 O at 2.66 Å (180° apart) and 4 Sn at 3.67 Å", "Sr": "2 O at 2.60 Å (180° apart), 4 Sr at 3.67 Å, 4 Ba at 3.72 Å and 4 Sn at 3.72 Å", "Sn": "4 Ba at 3.67 Å and 8 Sr at 3.72 Å [cuboctahedron]", "O": "4 Sr at 2.60 Å and 2 Ba at 2.66 Å [OSr₄Ba₂ octahedron]"}, "lowest_mixture_of_other_formulas": [{"formula": "Sr3SnO", "space_group": "Pm-3m", "share_of_atoms": 0.667, "formation_energy_eV_per_atom": -1.744, "structure_is_from": "the Materials Project"}, {"formula": "Ba3SnO", "space_group": "Pm-3m", "share_of_atoms": 0.333, "formation_energy_eV_per_atom": -1.674, "structure_is_from": "the Materials Project"}], "energy_above_that_mixture_meV_per_atom": 28}, "structure": {"cell": {"a": 5.193, "c": 5.329}, "sites": [["Ba", "1a", 0, 0, 0], ["Sr", "2e", 0, 0.5, 0.5], ["Sn", "1c", 0.5, 0.5, 0], ["O", "1b", 0, 0, 0.5]], "relaxed_in": "r²SCAN+rVV10", "before_relaxation": {"source": "a calculated one from the Alexandria database", "space_group": "P4/mmm", "cell": {"a": 5.245, "c": 5.432}, "sites": [["Ba", "1a", 0, 0, 0], ["Sr", "2e", 0, 0.5, 0.5], ["Sn", "1c", 0.5, 0.5, 0], ["O", "1b", 0, 0, 0.5]]}}, "notes_on_the_results": {"notes": ["The states at the Fermi level are averaged over about 0.1 eV. The mesh of k-points doesn't resolve so few, so they and the Sommerfeld coefficient are only rough.", "No moments survive from a start with parallel spins.", "It has no gap, as the valence and conduction bands overlap, by at least 0.22 eV.", "With spin–orbit coupling any gap is at most 0.02 eV.", "Its bands, in r²SCAN+rVV10, touch or overlap only slightly, and that functional can close a real gap."], "on_the_method": {"known_error": "On compounds with a large volume per atom in our tests, it missed measured formation enthalpies by 0.06 eV per atom and volumes by 1.7% on average. Its competing phases and elements may have used any of our builds. Put on one zero, their energies agreed within 0.13 meV per atom in nine of ten, but about one magnetic run in fifty ended in another state."}}, "run_times": {"relaxation_and_ground_state": ["The learned potential PET-MAD, first guess at the structure, which DFT may not use (5 atoms): 12 s on 4 vCPUs (AMD EPYC).", "r²SCAN+rVV10 single point, 5 runs (5 atoms): from 5 s (5×5×5 k-mesh, light settings) to 11 s (588 k-points) on 4 vCPUs (AMD EPYC), summing to 39 s.", "r²SCAN+rVV10 relaxation (5 atoms, 128 k-points, 4 steps): 9 s on 4 vCPUs (AMD EPYC).", "r²SCAN+rVV10 single point with band energies, 3 runs (5 atoms, 320 k-points): from 8 s (bands at 12 k-points) to 10 s (bands at 168 k-points) on 4 vCPUs (AMD EPYC), summing to 27 s.", "r²SCAN+rVV10 single point with band energies (5 atoms, 320 k-points, bands at 462 k-points): 8 s on 16 vCPUs (AMD EPYC).", "r²SCAN+rVV10 single point with density of states (5 atoms, 128 k-points, 1,024-point k-mesh for the density of states): 13 s on 4 vCPUs (AMD EPYC).", "r²SCAN+rVV10+SOC single point with density of states (5 atoms, 128 k-points, 1,024-point k-mesh for the density of states): 26 s on 16 vCPUs (AMD EPYC).", "r²SCAN+rVV10+SOC single point with band energies (5 atoms, 128 k-points, bands at 14 k-points): 16 s on 4 vCPUs (AMD EPYC).", "Together these used 17 vCPU-minutes."]}}